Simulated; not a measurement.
{"formula": "Pd3AuSn6", "space_group": "R-3m", "property": "relaxed structure and formation energy", "method": {"name": "r²SCAN", "program": "dft", "known_error": "On alloys and other crystals with few anions or none in our tests, it missed measured formation enthalpies by 0.05 eV per atom and volumes by 1.5% on average. Its competing phases and elements may have used any of our builds. Put on one zero, their energies agreed within 0.13 meV per atom in nine of ten, but about one magnetic run in fifty ended in another state."}, "notes": ["A learned potential took the relaxation's first steps, and DFT finished it. No distortion of lower symmetry was looked for, except any that an order of spins or orbitals brings, so the crystal may be unstable against one.", "The values with spin–orbit coupling rest on a further run, with no atom moved. All the others leave it out.", "The hull is built from a list of measured and predicted phases of these elements, in the same method. Most of those were relaxed by a learned potential and then loosely by DFT, which in a few left the potential's cell as it was.", "In our tests the cohesive energies of 22 transition metals missed by 0.4 eV per atom on average, and a compound carries its elements' errors in proportion.", "The states at the Fermi level are averaged over about 0.1 eV.", "A label such as Pd1 counts that element's sites, in the structure's order.", "The formation energy is relative to fcc Pd (ferromagnetic in r²SCAN, unlike the real metal; the moments lower that metal by about 10 meV per Pd atom), fcc Au and grey Sn.", "Our list of phases has no other structure of this formula, so none was compared.", "r²SCAN puts grey tin, the reference for Sn, about 0.1 eV per atom too far below white tin, the metal (against the real difference in Mehl et al., arXiv:2010.07168). So a metal's formation energy can be about 0.1 eV too high for each Sn atom, as our fit to measured intermetallics also finds, with a wide scatter. That changes its energy above the hull only where elemental Sn is a competing phase."], "structure": {"cell": {"a": 4.419, "c": 39.393}, "sites": [["Pd", "3a", 0, 0, 0], ["Pd", "6c", 0, 0, 0.43], ["Au", "3b", 0, 0, 0.5], ["Sn", "6c", 0, 0, 0.073], ["Sn", "6c", 0, 0, 0.2032], ["Sn", "6c", 0, 0, 0.36]], "relaxed_in": "r²SCAN", "before_relaxation": {"source": "a guess, made by putting other elements into another crystal's structure, and relaxing or resizing it with learned potentials", "space_group": "R-3m", "cell": {"a": 4.427, "c": 39.471}, "sites": [["Pd", "3a", 0, 0, 0], ["Pd", "6c", 0, 0, 0.4299], ["Au", "3b", 0, 0, 0.5], ["Sn", "6c", 0, 0, 0.0735], ["Sn", "6c", 0, 0, 0.2032], ["Sn", "6c", 0, 0, 0.3598]]}}, "values": {"formation_energy_eV_per_atom": -0.332, "energy_above_hull_meV_per_atom": 3, "cohesive_energy_eV_per_atom": 3.86, "band_gap_eV": 0.0, "states_at_fermi_level_per_eV_per_atom": 0.34, "unenhanced_sommerfeld_coefficient_mJ_per_K2_per_mol_of_atoms": 0.79, "density_g_per_cm3": 9.19, "volume_Å3_per_atom": 22.21, "magnetic_order": "none", "formation_energy_with_spin_orbit_eV_per_atom": -0.328, "band_gap_with_spin_orbit_eV": 0.0, "states_at_fermi_level_with_spin_orbit_per_eV_per_atom": 0.34, "dimensions_of_bonding": 3, "is_polar": false, "nearest_neighbours_Å": {"Pd–Sn": 2.72, "Pd–Au": 2.76}, "neighbours": {"Pd1": "8 Sn (6 at 2.76 and 2 at 2.88 Å) [cube]", "Pd2": "7 Sn (3 at 2.72, 1 at 2.76 and 3 at 2.87 Å) and 1 Au at 2.76 Å", "Au": "2 Pd at 2.76 Å and 6 Sn at 2.93 Å", "Sn1": "4 Pd (3 at 2.72 and 1 at 2.88 Å) and 6 Sn (3 at 3.14 and 3 at 3.40 Å)", "Sn2": "3 Pd at 2.87 Å, 3 Au at 2.93 Å and 3 Sn at 3.40 Å", "Sn3": "4 Pd at 2.76 Å and 6 Sn (3 at 3.14 and 3 at 3.30 Å)"}, "lowest_mixture_of_other_formulas": [{"formula": "Pd2AuSn4", "space_group": "R-3m", "share_of_atoms": 0.7, "formation_energy_eV_per_atom": -0.334, "structure_is_by_analogy": true}, {"formula": "PdSn2", "space_group": "Fm-3m", "share_of_atoms": 0.3, "formation_energy_eV_per_atom": -0.338, "structure_is_by_analogy": true}], "energy_above_that_mixture_meV_per_atom": 3}, "notes_on_the_results": {"notes": ["The PdSn₂ in the mixture lies 7 meV per atom below a measured form, which is in space group I4_1/acd (COD 1536200).", "The relaxed crystal is itself among the listed phases, one built by analogy with a form of Ni₃AuSi₆.", "No lower state came from starting with parallel spins."]}, "run_times": {"relaxation_and_ground_state": ["The learned potential PET-MAD, first guess at the structure, which DFT may not use (10 atoms): 12 s on 4 vCPUs (Intel Xeon).", "r²SCAN single point, 5 runs (10 atoms): from 10 s (169 k-points, light settings) to 18 s (432 k-points) on 4 vCPUs (AMD EPYC), summing to 74 s.", "r²SCAN relaxation, 2 runs (10 atoms, 5 steps): 10 s (432 k-points) and 11 s (196 k-points) on 16 vCPUs (AMD EPYC).", "r²SCAN single point with band energies (10 atoms, 196 k-points, bands at 111 k-points): 12 s on 16 vCPUs (AMD EPYC).", "r²SCAN single point with density of states (10 atoms, 100 k-points, 800-point k-mesh for the density of states): 8 s on 16 vCPUs (AMD EPYC).", "r²SCAN+SOC single point with density of states (10 atoms, 100 k-points, 800-point k-mesh for the density of states): 24 s on 16 vCPUs (AMD EPYC).", "Together these used 23 vCPU-minutes."]}}